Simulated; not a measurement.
{"formula": "SrBiAs", "space_group": "P2_1/m", "property": "relaxed structure and formation energy", "method": {"name": "r²SCAN+rVV10", "program": "dft", "known_error": "On compounds with a large volume per atom in our tests, it missed measured formation enthalpies by 0.06 eV per atom and volumes by 1.7% on average. Its competing phases and elements may have used any of our builds. Put on one zero, their energies agreed within 0.13 meV per atom in nine of ten, but about one magnetic run in fifty ended in another state."}, "notes": ["A learned potential took the relaxation's first steps, and DFT finished it. No distortion of lower symmetry was looked for, except any that an order of spins or orbitals brings, so the crystal may be unstable against one.", "The values with spin–orbit coupling rest on a further run, with no atom moved. All the others leave it out.", "The hull is built from a list of measured and predicted phases of these elements, in the same method. Most of those were relaxed by a learned potential and then loosely by DFT, which in a few left the potential's cell as it was.", "Without spin–orbit coupling, which lowers free atoms of Tl, Pb, Bi and Po, the cohesive energy is too high.", "The states at the Fermi level are averaged over about 0.1 eV.", "The formation energy is relative to fcc Sr (ferromagnetic in r²SCAN+rVV10, unlike the real metal; the moments lower that metal by about 8 meV per Sr atom), rhombohedral Bi and grey As."], "structure": {"cell": {"a": 4.54, "b": 4.367, "c": 9.372, "beta": 103.44}, "sites": [["Sr", "2e", 0.0911, 0.25, 0.1901], ["Bi", "2e", 0.7287, 0.25, 0.4868], ["As", "2e", 0.4654, 0.25, 0.9258]], "relaxed_in": "r²SCAN+rVV10", "before_relaxation": {"source": "a calculated one, made by putting other elements into a structure from the Materials Project or the Crystallography Open Database and relaxing it with the learned potential PET-OMat", "space_group": "P2_1/m", "cell": {"a": 4.674, "b": 4.353, "c": 9.331, "beta": 104.16}, "sites": [["Sr", "2e", 0.092, 0.25, 0.1895], ["Bi", "2e", 0.7315, 0.25, 0.4813], ["As", "2e", 0.461, 0.25, 0.9192]]}}, "values": {"formation_energy_eV_per_atom": -0.826, "energy_above_hull_meV_per_atom": 39, "cohesive_energy_eV_per_atom": 3.34, "band_gap_eV": 0.0, "states_at_fermi_level_per_eV_per_atom": 0.35, "unenhanced_sommerfeld_coefficient_mJ_per_K2_per_mol_of_atoms": 0.83, "density_g_per_cm3": 6.83, "volume_Å3_per_atom": 30.12, "magnetic_order": "none", "formation_energy_with_spin_orbit_eV_per_atom": -0.831, "band_gap_with_spin_orbit_eV": 0.0, "states_at_fermi_level_with_spin_orbit_per_eV_per_atom": 0.39, "dimensions_of_bonding": 3, "is_polar": false, "nearest_neighbours_Å": {"As–As": 2.57, "Bi–Bi": 3.06, "Sr–As": 3.31}, "neighbours": {"Sr": "6 As (2 at 3.31 and 4 at 3.32 Å) and 4 Bi (1 at 3.52, 1 at 3.54 and 2 at 3.67 Å)", "Bi": "4 Bi (2 at 3.06 and 2 at 3.26 Å) and 4 Sr (1 at 3.52, 1 at 3.54 and 2 at 3.67 Å)", "As": "2 As at 2.57 Å (116° apart) and 6 Sr (2 at 3.31 and 4 at 3.32 Å)"}, "lowest_mixture_of_other_formulas": [{"formula": "SrAs", "space_group": "P-62m", "share_of_atoms": 0.667, "formation_energy_eV_per_atom": -1.297, "structure_is_from": "the Materials Project"}, {"formula": "Bi", "share_of_atoms": 0.333}], "energy_above_that_mixture_meV_per_atom": 39}, "notes_on_the_results": {"notes": ["Through its 6 As, Sr shares faces with 4 Sr, edges with 6 Sr, and corners with 4 Sr (Sr–As–Sr 143°). That count leaves out Bi.", "Another structure of this formula, one from Alexandria in space group Cmcm, lies 1 meV per atom below the crystal, which counts as a tie, and has nearly the same volume.", "No lower state came from starting with parallel or opposed spins."]}, "run_times": {"relaxation_and_ground_state": ["r²SCAN+rVV10 single point, 8 runs (6 atoms): from 5 s (168 k-points, light settings) to 25 s (168 k-points, spin-polarised, light settings) on 4 vCPUs, summing to 87 s.", "r²SCAN+rVV10 single point, 2 runs (12 atoms, 96 k-points, spin-polarised, light settings): 9 to 18 s each on 16 vCPUs (Intel Xeon).", "r²SCAN+rVV10 single point, 2 runs (12 atoms, spin-polarised, light settings): 3 s (90 k-points) and 3 s (84 k-points) on one H100 GPU.", "r²SCAN+rVV10 relaxation, 2 runs (6 atoms): 47 s (210 k-points, 11 steps) and 76 s (504 k-points, 9 steps) on 4 vCPUs (Intel Xeon).", "r²SCAN+rVV10 single point with band energies (6 atoms, 252 k-points, bands at 334 k-points): 18 s on 4 vCPUs (AMD EPYC).", "r²SCAN+rVV10 single point with density of states (6 atoms, 96 k-points, 768-point k-mesh for the density of states): 20 s on 4 vCPUs (Intel Xeon Platinum 8488C).", "r²SCAN+rVV10+SOC single point with density of states (6 atoms, 96 k-points, 768-point k-mesh for the density of states): 34 s on 16 vCPUs (AMD EPYC).", "Together these used 33 vCPU-minutes and 6 s of an H100."]}}